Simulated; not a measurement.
{"formula": "K4NaCe3S8", "space_group": "R-3m", "property": "orbital make-up of the electronic states", "method": {"name": "r²SCAN+rVV10, with Löwdin's projections of the states", "program": "our DFT code", "known_error": "In our tests on 61 crystals, our DFT code and VASP agreed within 0.05 eV on a centre and 1 point on a share nine times in ten, but another choice of orbitals often changes a share by 10 to 60% of itself, and typically moves a centre by 0.1 eV, or by 0.3 for an early metal's d and 0.7 for a metal's p."}, "notes": ["Our DFT code projects the states on free atoms' orbitals, made orthogonal by Löwdin's method, and our own script averages over energy, so counts and shares are approximate.", "A shell's centre is the mean energy of the middle 80% of its filled states, over all its element's atoms, and its marks are the means around their 10% and 90% points. Its count includes its share of the bonds, so a formally empty shell has one too.", "Energies are from the Fermi level, and states are counted down to −12 eV, or −17 for K 3p, Ce 5d and S 3p. A shell may have gaps between its marks, so its centre is a mean and needn't be a level. Weight in a distant band can pull a mark far out, and the centre too.", "Densities of states are of both spins, and are converged to about 5%, except beside narrow peaks and in dips. Those at the Fermi level are averaged over about 0.1 eV, so beside a steep edge they take in its tail.", "The empty d shell of K isn't projected on, though those of Ca, Sr and Ba are. So the other atoms' figures take in part of that weight, and can read up to about a fifth higher than they would beside one of those three.", "Most metals' empty p shells aren't projected on, so their neighbours' counts and shares take in part of that weight.", "The d shell of Ce is wide enough to take in part of the neighbours' states, so its weight in the filled states and at the Fermi level can be too high.", "These states are calculated without spin–orbit coupling, which would split Ce 4f.", "The remaining notes are on the crystal's structure and ground state.", "r²SCAN leaves the 4f electron of trivalent Ce at the Fermi level, which can make an insulator a metal. A partly filled 4f shell has several states in r²SCAN, and a calculation can end in one that is up to 0.1 eV per atom above the lowest.", "r²SCAN+rVV10 can give a metal moments that are too large, or that the real one lacks, and can choose the wrong order."], "caution": "The crystal's structure or ground state is in some doubt; see the notes after the results.", "values": {"filled_shells": {"K 3p": {"electrons_per_atom": 6.0, "centre_eV": -13.69, "lower_mark_eV": -13.9, "upper_mark_eV": -13.1}, "Ce 5d": {"electrons_per_atom": 2.0, "centre_eV": null, "lower_mark_eV": null, "upper_mark_eV": -2.0}, "Ce 4f": {"electrons_per_atom": 1.0, "centre_eV": -1.16, "lower_mark_eV": -2.3, "upper_mark_eV": 0.0}, "S 3p": {"electrons_per_atom": 4.8, "centre_eV": -2.23, "lower_mark_eV": -3.2, "upper_mark_eV": -1.3}}, "states_at_the_fermi_level_per_eV_per_atom": 0.92, "mean_states_per_eV_per_atom_in_ranges_from_the_fermi_level": {"−1.5 to 0 eV": 0.32, "−0.3 to 0 eV": 0.21, "0 to 0.3 eV": 0.42, "0 to 1.5 eV": 1.71}, "shares_at_the_fermi_level_percent": {"Ce 4f": 99}, "states_at_the_fermi_level_per_eV_per_atom_of_its_element": {"Ce 5d": 0.007, "Ce 4f": 4.86, "S 3p": 0.004}}, "structure": {"cell": {"a": 8.281, "c": 21.626}, "sites": [["K", "3a", 0, 0, 0], ["K", "9e", 0.5, 0, 0], ["Na", "3b", 0, 0, 0.5], ["Ce", "9d", 0.5, 0, 0.5], ["S", "6c", 0, 0, 0.2364], ["S", "18h", 0.1583, 0.8417, 0.0988]], "relaxed_in": "r²SCAN+rVV10", "starting_structure": "a calculated one from the Alexandria database"}, "ground_state": {"method": "r²SCAN+rVV10", "program": "our DFT code", "energy_above_hull_meV_per_atom": 13, "magnetic_order": "antiferromagnetic", "kind_of_order_is_decided_in_this_method": false}, "notes_on_the_results": {"notes": ["Part of Ce 5d lies far down, among the s bands, which pull its lower mark down to −11.9 eV, and can pull its centre too, which comes out at −3.83 eV, so neither is given as a value.", "Within 1.5 eV of the Fermi level the density of states, per eV and atom and averaged over about 0.1 eV, is highest (4.96) at +0.90 eV. It stays above half of that from +0.73 to +1.18 eV. Unaveraged, it is under 0.002, as in a gap or a very light band, from about −1.07 to −0.07 eV.", "The remaining notes are on the crystal's structure and ground state.", "The magnetic order is undecided, since the lowest states are too close to rank with confidence.", "The ground state's Fermi level lies less than 0.1 eV above a gap of about 1.0 eV, with 2 electrons between them for every 32 atoms, and less than 0.1 eV below a gap of about 0.4 eV, with 4 holes between them for every 32 atoms."]}, "run_times": {"this_property": ["Our DFT code, r²SCAN+rVV10 single point with density of states (32 atoms, 5×5×5 k-mesh, 10×10×10 k-mesh for the density of states, spin-polarised): 9.5 min on 32 vCPUs (Intel Xeon)."]}}